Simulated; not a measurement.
{"formula": "C3H5F5O2S", "space_group": "P2_1/c", "property": "refractive index and optical absorption", "method": {"name": "r²SCAN+rVV10 by independent particles, moved to HSE06's gap, without excitons, local fields, phonons or spin–orbit coupling", "program": "dft", "known_error": "In our tests on three crystals of molecules or rare-gas atoms the refractive index was 6 to 9% too high, partly because their relaxed cells are denser than the measured ones."}, "notes": ["The onsets rest on HSE06's gap, which is too narrow in such crystals, and leave out excitons, which lower a real edge and so take back much of that error, or reverse it. In our two tests, that gap lay 0.3 and 0.4 eV above the measured edge of absorption.", "The remaining notes are on the crystal's structure and ground state.", "In a crystal of molecules, the gap in r²SCAN+rVV10 was typically 35 to 45% narrower than by G₀W₀ in our tests."], "structure": {"cell": {"a": 5.507, "b": 12.293, "c": 9.683, "beta": 113.55}, "sites": [["C", "4e", 0.1386, 0.0656, 0.3691], ["C", "4e", 0.175, 0.2348, 0.2287], ["C", "4e", 0.2337, 0.1147, 0.2576], ["H", "4e", -0.0161, 0.2432, 0.729], ["H", "4e", 0.1278, 0.0719, 0.1511], ["H", "4e", 0.1826, 0.2408, 0.6227], ["H", "4e", 0.1335, 0.5643, 0.9734], ["H", "4e", 0.4421, 0.095, 0.2888], ["O", "4e", 0.0052, 0.6149, 0.0826], ["O", "4e", 0.2156, 0.5351, 0.9046], ["S", "4e", 0.4154, 0.1751, 0.8664], ["F", "4e", 0.2034, 0.1286, 0.928], ["F", "4e", 0.3424, 0.0767, 0.747], ["F", "4e", 0.3706, 0.5952, 0.5156], ["F", "4e", 0.3549, 0.7135, 0.6841], ["F", "4e", 0.4928, 0.7353, 0.001]], "relaxed_in": "r²SCAN+rVV10", "starting_structure": "a measured one from the Crystallography Open Database"}, "values": {"refractive_index_at_long_wavelengths": 1.52, "electronic_permittivity": 2.32, "refractive_index_at_589_nm": 1.53, "refractive_index_at_589_nm_by_polarisation": {"at 56° from a": 1.48, "along b": 1.55, "at 32° from c": 1.56}, "birefringence_at_long_wavelengths": 0.075, "birefringence_at_589_nm": 0.077, "abbe_number": 79, "onset_of_direct_absorption_at_1_per_μm_eV": 6.48, "onset_above_band_gap_eV": 0.05, "onset_of_direct_absorption_at_10_per_μm_eV": 8.34, "direct_absorption_at_589_nm_per_μm": 0, "efficiency_of_an_ideal_solar_cell_0.5_μm_thick_by_direct_absorption_percent": 0.0}, "ground_state": {"method": "r²SCAN+rVV10", "program": "dft", "energy_above_hull_meV_per_atom": 250, "magnetic_order": "none"}, "notes_on_the_results": {"notes": ["Every transition is moved up by 1.37 eV, which makes the least direct gap 6.44 eV, as in HSE06. That is also its band gap, to within 0.02 eV.", "The transition across r²SCAN+rVV10's least direct gap, at Γ, is weak: its Kane energy 2|p|²/m is 0.12 eV, as a mean over polarisations. That is summed over the 2 transitions within about 0.03 eV of the lowest. The first transition at that point whose mean Kane energy is 1 eV or more lies 2.00 eV higher.", "Some polarisation reaches 1 per μm at 6.46 eV, and each has done so by 6.68 eV. But they don't all reach it at once until 7.77 eV.", "Up to 13 eV, the mean ε₂, smoothed by 0.1 eV, has peaks of 0.17 at 7.9 eV, 3.6 at 8.6 eV, 0.83 at 9.4 eV and 1.1 at 10.5 eV.", "The remaining notes are on the crystal's structure and ground state.", "Its volume ends 12% smaller than in the measured structure from which it began. The calculation leaves out thermal and zero-point expansion."]}, "run_times": {"this_property": ["HSE06 single point with band energies (64 atoms, 12 k-points, bands at 6 k-points): 47 s on 32 vCPUs (Intel Xeon).", "r²SCAN+rVV10 single point with independent-particle optics (64 atoms, 36 k-points, 18-point k-mesh for the optics, 289 bands, k·p interpolation between the k-points): 87 s on 16 vCPUs (Intel Xeon).", "r²SCAN+rVV10 single point with independent-particle optics (64 atoms, 36 k-points, 1 k-point for the optics, 102 empty bands): 67 s on 16 vCPUs (Intel Xeon).", "Together these used 66 vCPU-minutes."]}}